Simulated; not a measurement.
{"formula": "P2Te2O9", "space_group": "Cc", "property": "point defect", "of": {"defect": "S on O's site", "site": ["O", "4a", 0.4754, 0.1082, 0.3872]}, "method": {"name": "HSE06 supercell at one k-point, with the atoms held where r²SCAN left them after a search in PBEsol, and corrected for its size", "program": "VASP 6.6.1, with our DFT code for the band gap and the permittivities, and pydefect 0.10.1 for the correction", "known_error": "This sort of defect wasn't checked systematically, but donors' levels deeper than 0.1 eV were 0.3 eV from measured ones on average, and anion vacancies' 0.5 eV."}, "notes": ["An electron that might trap itself beside it wasn't sought. Only the nearest neighbours are listed, so longer bonds may be left out.", "The remaining notes are on the crystal's structure and ground state.", "The gap in r²SCAN is typically 20 to 30% too narrow, by our tests.", "With spin–orbit coupling a gap in r²SCAN is usually too narrow, so it needn't be nearer the real one than the gap without."], "caution": "Some of these results are doubtful; see the notes after them.", "structure": {"cell": {"a": 5.373, "b": 13.675, "c": 9.606, "beta": 103.4}, "sites": [["P", "4a", 0, 0.0971, 0], ["P", "4a", 0.0588, 0.1832, 0.5913], ["Te", "4a", 0.0252, 0.4697, 0.0574], ["Te", "4a", 0.256, 0.2104, 0.2947], ["O", "4a", 0.0051, 0.2039, 0.9519], ["O", "4a", 0.0103, 0.1909, 0.4268], ["O", "4a", 0.0411, 0.2831, 0.6618], ["O", "4a", 0.0736, 0.0934, 0.1651], ["O", "4a", 0.1932, 0.0352, 0.9415], ["O", "4a", 0.2297, 0.4455, 0.4416], ["O", "4a", 0.3296, 0.1407, 0.6469], ["O", "4a", 0.3566, 0.3842, 0.1314], ["O", "4a", 0.4754, 0.1082, 0.3872]], "relaxed_in": "r²SCAN", "starting_structure": "a measured one from the Crystallography Open Database"}, "values": {"host_band_gap_eV": 5.07, "stable_charges": null, "transition_levels": [{"charges": "+2/0", "above_valence_band_eV": 1.64, "below_conduction_band_eV": 3.43}, {"charges": "0/-2", "above_valence_band_eV": null, "below_conduction_band_eV": null}, {"charges": "-2/-3", "above_valence_band_eV": null, "below_conduction_band_eV": null}, {"charges": "-3/-4", "above_valence_band_eV": null, "below_conduction_band_eV": null}]}, "ground_state": {"method": "r²SCAN", "program": "our DFT code", "energy_above_hull_meV_per_atom": 0, "magnetic_order": "none"}, "notes_on_the_results": {"notes": ["Charges from +2 to −4 were calculated, in a supercell of 78 atoms whose images lie 10.6 Å apart. There, at one mean-value k-point, away from Γ, VASP relaxed 29 defect structures with PBEsol, and then, with r²SCAN, the best at each charge that the defect held. A relaxation stops, often at its first step in the second functional, once it is predicted to gain under 4 meV more in the first or 8 meV in the second, and that gain is counted. One that runs out of steps may have up to 50 meV left. The size correction (after Kumagai and Oba) uses a static permittivity of 12.9 to 19.0 by axis. Of three sites it is on the one that is lowest at a charge of 0, by 0.38 and 0.88 eV in PBEsol. Its other charges were started only there, and on another site its levels may differ. Of the nine sites that O has, only three were calculated.", "VASP then ran HSE06 on seven of the defect's structures and on the perfect cell, with the atoms held. Those are the states that were stable in r²SCAN or might become so, and the hybrid hasn't tested any other charge. The valence-band top is the perfect cell's highest level, moved by r²SCAN's step from its k-point to the true top, and the gap of 5.1 eV is HSE06's by our DFT code. These values leave out spin–orbit coupling, which narrows the ground state's gap by 0.14 eV.", "The study in r²SCAN has these doubts. At a charge of −2, but for the move of the conduction-band bottom to HSE06's, electrons are bound hardly more deeply than in the perfect crystal, if at all, and may lie on the host. So that charge isn't counted. Whether a charge more negative than 0 is stable isn't known, since that turns on an energy that this method can't give. The hybrid ran only on its structures, so a level beside a charge of −2 isn't settled here either.", "As the Fermi level rises through the gap, the defect's charge seems to go from +2 to 0, then −2, then −3, then −4. (+2/0) lies 1.64 eV above the valence-band top and 3.43 eV below the conduction-band bottom. It takes more than one electron at once (negative U), and there the charge +1 lies 0.67 eV higher. (0/−2) isn't settled, and came out 4.10 eV above the valence-band top and 0.97 eV below the conduction-band bottom. It takes more than one electron at once (negative U), and there the charge −1 lies 0.30 eV higher. (−2/−3) isn't settled, and came out 4.42 eV above the valence-band top and 0.65 eV below the conduction-band bottom. (−3/−4) isn't settled, and came out 4.60 eV above the valence-band top and 0.47 eV below the conduction-band bottom.", "Counting from the valence-band top, the study from r²SCAN's energies, in the same gap, has (+2/0) at 1.59 eV; (0/−2) at 4.00 eV; (−2/−3) at 4.32 eV; (−3/−4) at 4.60 eV. Not all of that study's levels are settled.", "At a charge of 0, it has 2 Te at 2.36 Å and 2 O at 2.62 to 2.65 Å, where O had 2 Te at 1.91 Å and 2 O at 2.60 to 2.72 Å, and lies 0.6 Å off the site. At a charge of −2, it has 3 Te at 2.39 to 2.85 Å and 3 O at 2.66 to 2.84 Å, where O had 2 Te at 1.91 Å and 3 O at 2.60 to 3.03 Å, and lies 1.3 Å off the site. At a charge of +2, it has 1 O at 1.61 Å, where O had 2 Te at 1.91 Å (of which 2 Te are now 2.50 to 2.54 Å away), and lies 0.6 Å off the site, and one O atom has moved 1.1 Å towards the defect's site. At a charge of −3, with one unpaired electron and 76% of the atoms' spin on two Te, it has 2 Te at 2.24 to 2.63 Å, where O had 2 Te at 1.91 Å (of which 1 Te is now 3.04 Å away), and lies 1.7 Å off the site. At a charge of −4, it has 1 Te at 2.16 Å, where O had 2 Te at 1.91 Å (of which 2 Te are now 2.93 to 3.07 Å away), and lies 1.8 Å off the site.", "At a charge of −4, HSE06 leaves a force of 1.0 eV/Å, net of any in the perfect cell, on an atom, so that state might gain up to some tenths of an eV by relaxing.", "At a charge of −4 at least one starting structure didn't settle, or rearranged the whole cell, and is left out.", "HSE06 often makes so wide a gap too narrow, by a few tenths of an eV or, in the widest, by over 2 eV, so levels may lie further from one edge or both than is given, and one just inside the true gap may be missed."]}, "run_times": {"this_property": ["Our DFT code, r²SCAN single point (26 atoms, 30 k-points): 17 s on 4 vCPUs (AMD EPYC).", "Our DFT code, HSE06 single point with band energies (26 atoms, 20 k-points, bands at 2 k-points): 90 s on 16 vCPUs (AMD EPYC).", "Our DFT code, r²SCAN single point with band energies (26 atoms, 75 k-points, bands at 4 k-points): 15 s on 16 vCPUs (AMD EPYC).", "Our DFT code, r²SCAN DFPT Γ-point phonons, permittivity and Born charges with their ground state (26 atoms, 30 k-points, further k-points of its own for the field's response): 74 s on 16 vCPUs (AMD EPYC).", "pydefect, finite-size charge corrections, 33 runs: 2 to 4 s each on 4 vCPUs, summing to 80 s.", "Its runs, timed or not, include those on the perfect crystal, and the semilocal search for the defect's structures."]}}